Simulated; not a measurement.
{"material": "amorphous Zn₅₆In₂₄Si₂₀ oxide", "family": "amorphous oxide semiconductors", "design": {"base": "Zn", "second": "Si", "second_percent": 20, "third": "In", "third_percent": 24, "fourth": null, "fourth_percent": 0}, "nominal_atomic_percent": {"In": 10.34, "O": 56.9, "Si": 8.62, "Zn": 24.14}, "method": "One cell of this glass, which learned potentials quenched from the melt and DFT then relaxed. One cell's values scatter about the glass's. Springs kept the hot anions from pairing. So fast a quench leaves more disorder than a real glass has, and the composition may really crystallise or unmix. VASP then calculated the cells in r²SCAN+rVV10 at one k-point, without spin. A cell counts as relaxed if no force is over 0.15 eV/Å. A learned potential proposes how the ions follow a strain or a field, and directions in which it slides are pinned. That can leave one cell's modulus a fifth too high. The moduli are Voigt's averages, an upper bound. Neighbours are counted within 1.32 times the cation's usual distance to its three nearest anions, and their means are over the cations. The mean bond length averages each kind of bond's median. The formation energy is from the elements' crystals and molecules, whose runs had their own cutoff and k-meshes, with no correction. The electrons' responses are plain r²SCAN's. The spectrum is of independent electrons on a finer mesh, with the empty bands raised by HSE06's shift. Tauc's line is fitted where α is 30,000 to 200,000 per cm, and no gap is given where it ends well below the cells' lowest transitions. The index is at 633 nm, from ε∞ in a finite field, with that spectrum's dispersion.", "check_against_measurements": {"summary": "Against measurements on dense films and bulk glasses of oxides and oxynitrides, this method's mean error, and its root-mean-square error in a change, were: density 1% low and 5% (45 cases); Young's modulus 18% low and 21% (29 cases); index 1% high and 3% (34 cases); dielectric constant κ 3% low and 37% (76 cases); Tauc gap 13% low and 23% (31 cases, and 1 with no value). Over amorphous materials of all sorts, they were 1% high and 2% for 50 bond lengths, and 1% high and 13% for 53 coordination numbers. No formation energy or thermal conductivity was compared.", "properties": {"density": {"bar": "met", "least_change_taken_as_resolved": "12%"}, "Young's modulus": {"bar": "missed, with an error in a change of 21% (23% among films), against a bar of 11% and 64% for predicting no change", "least_change_taken_as_resolved": "26%"}, "refractive index": {"bar": "missed, with an error in a change of 4.1% among films, against a bar of 3.5% and 19% for predicting no change", "least_change_taken_as_resolved": "7%"}, "dielectric constant κ": {"bar": "missed, with an error in a change of 37% (45% among films), against a bar of 15% and 90% for predicting no change", "least_change_taken_as_resolved": "57%"}, "mean bond length": {"bar": "missed, with an error in a change of 2.7% among films, against a bar of 2% and 22% for predicting no change", "least_change_taken_as_resolved": "4%"}, "mean coordination number": {"bar": "missed, with an error in a change of 13% (15% among films), against a bar of 10% and 69% for predicting no change", "least_change_taken_as_resolved": "17%"}}}, "atoms_in_the_cell": {"In": 10, "O": 54, "Si": 8, "Zn": 23}, "density_g_per_cm3": 5.158, "youngs_modulus_gpa": 76.558, "mean_coordination": 4.415, "mean_bond_length_angstrom": 1.97, "formation_energy_ev_per_atom": -1.951, "bulk_modulus_gpa": 88.385, "shear_modulus_gpa": 28.237, "failures": [], "structure_from_the_learned_potential": {"cubic_cell_side_angstrom": 10.683, "positions_angstrom": {"In": [[2.578, 7.285, 7.886], [1.757, 6.003, 1.649], [4.501, 8.353, 0.371], [6.671, 5.952, 6.379], [8.232, 1.143, 3.959], [7.623, 2.808, 0.556], [6.14, 5.352, 1.692], [9.987, 7.121, 7.901], [9.907, 0.331, 1.346], [5.795, 0.158, 2.166]], "O": [[2.684, 6.648, 3.538], [6.986, 4.132, 5.533], [4.712, 4.74, 3.175], [7.39, 1.521, 9.601], [4.124, 8.413, 8.877], [5.293, 3.983, 0.261], [7.734, 1.029, 1.827], [10.211, 5.239, 4.259], [8.679, 8.303, 4.391], [9.21, 2.906, 7.822], [6.048, 9.68, 0.465], [0.818, 8.048, 1.742], [7.551, 6.571, 2.785], [8.074, 4.637, 10.291], [0.589, 4.603, 9.347], [9.605, 10.26, 10.14], [9.368, 8.873, 6.932], [4.966, 6.501, 5.052], [2.817, 0.085, 7.074], [3.112, 5.361, 8.559], [1.657, 3.638, 7.115], [10.351, 5.559, 1.322], [2.524, 10.177, 10.524], [3.924, 2.564, 6.149], [8.85, 7.516, 9.731], [9.784, 2.315, 0.386], [9.131, 2.487, 5.261], [0.964, 6.487, 6.814], [5.961, 6.329, 8.27], [5.795, 6.714, 0.217], [8.62, 8.738, 1.696], [2.829, 4.699, 5.06], [6.267, 1.49, 7.212], [10.002, 0.332, 3.368], [0.922, 8.287, 8.849], [1.858, 9.889, 4.648], [2.077, 4.002, 1.318], [6.844, 8.127, 6.228], [3.24, 8.241, 6.183], [6.88, 9.873, 8.548], [7.746, 10.532, 5.525], [2.775, 2.924, 9.359], [6.387, 8.964, 3.232], [7.521, 3.91, 2.427], [1.434, 2.322, 5.018], [3.562, 9.531, 2.106], [4.779, 0.837, 9.14], [8.708, 5.628, 7.166], [4.043, 1.28, 1.371], [6.065, 1.579, 3.865], [4.467, 10.156, 5.077], [0.271, 0.939, 7.994], [1.472, 0.626, 1.921], [2.904, 7.032, 0.248]], "Si": [[1.982, 4.158, 8.647], [6.332, 0.724, 8.675], [8.221, 9.038, 5.794], [3.028, 9.793, 5.794], [2.875, 0.147, 1.303], [2.511, 3.238, 5.768], [7.813, 8.177, 2.994], [3.86, 5.674, 4.204]], "Zn": [[7.705, 2.584, 6.719], [0.327, 3.752, 0.552], [7.846, 9.375, 10.331], [3.683, 1.917, 7.967], [9.319, 4.441, 8.864], [9.729, 7.353, 0.846], [1.99, 8.72, 3.129], [3.607, 3.066, 0.591], [4.715, 5.408, 9.679], [5.868, 8.338, 8.042], [1.027, 6.002, 5.026], [1.486, 8.486, 10.666], [7.356, 6.299, 9.688], [5.355, 8.452, 4.845], [3.366, 10.196, 8.809], [10.577, 9.87, 8.321], [1.079, 0.862, 3.855], [6.191, 3.502, 3.893], [5.301, 1.115, 5.583], [9.065, 5.179, 2.747], [10.604, 2.013, 6.508], [9.537, 1.513, 9.224], [9.159, 4.438, 5.593]]}}, "structure_relaxed_by_dft": {"cubic_cell_side_angstrom": 10.639, "positions_angstrom": {"In": [[2.581, 7.25, 7.844], [1.733, 5.974, 1.636], [4.478, 8.314, 0.368], [6.642, 5.92, 6.362], [8.191, 1.164, 3.934], [7.578, 2.782, 0.564], [6.151, 5.31, 1.667], [9.958, 7.097, 7.866], [9.859, 0.297, 1.348], [5.754, 0.147, 2.174]], "O": [[2.682, 6.649, 3.513], [6.968, 4.105, 5.528], [4.691, 4.727, 3.136], [7.378, 1.519, 9.555], [4.098, 8.382, 8.848], [5.296, 3.93, 0.254], [7.695, 1.004, 1.81], [10.188, 5.212, 4.243], [8.644, 8.268, 4.373], [9.186, 2.911, 7.792], [6.014, 9.647, 0.457], [0.791, 8.014, 1.738], [7.543, 6.537, 2.751], [8.013, 4.634, 10.295], [0.579, 4.609, 9.315], [9.574, 10.211, 10.088], [9.347, 8.853, 6.901], [4.959, 6.466, 5.035], [2.841, 0.124, 7.03], [3.104, 5.327, 8.508], [1.635, 3.621, 7.075], [10.306, 5.511, 1.306], [2.486, 10.147, 10.479], [3.937, 2.601, 6.122], [8.82, 7.485, 9.681], [9.737, 2.288, 0.394], [9.116, 2.483, 5.233], [0.967, 6.47, 6.768], [5.913, 6.289, 8.237], [5.759, 6.679, 0.22], [8.584, 8.719, 1.676], [2.812, 4.698, 5.027], [6.225, 1.499, 7.193], [9.939, 0.294, 3.372], [0.929, 8.258, 8.799], [1.813, 9.829, 4.647], [2.073, 3.975, 1.343], [6.821, 8.092, 6.208], [3.273, 8.224, 6.164], [6.862, 9.828, 8.5], [7.697, 10.505, 5.501], [2.744, 2.903, 9.329], [6.35, 8.915, 3.211], [7.503, 3.864, 2.444], [1.448, 2.316, 4.968], [3.543, 9.487, 2.093], [4.755, 0.833, 9.126], [8.673, 5.61, 7.158], [4.018, 1.279, 1.384], [6.032, 1.577, 3.848], [4.429, 10.137, 4.994], [0.315, 0.951, 7.959], [1.441, 0.617, 1.92], [2.885, 6.992, 0.245]], "Si": [[1.961, 4.14, 8.609], [6.306, 0.717, 8.649], [8.189, 9.014, 5.772], [3.014, 9.77, 5.757], [2.849, 0.15, 1.301], [2.507, 3.238, 5.731], [7.784, 8.144, 2.975], [3.85, 5.661, 4.173]], "Zn": [[7.685, 2.559, 6.694], [0.337, 3.698, 0.563], [7.808, 9.336, 10.298], [3.7, 1.937, 7.935], [9.26, 4.428, 8.87], [9.673, 7.299, 0.837], [1.98, 8.672, 3.124], [3.592, 3.051, 0.594], [4.7, 5.363, 9.635], [5.825, 8.308, 7.996], [1.05, 5.998, 4.979], [1.464, 8.451, 10.622], [7.312, 6.297, 9.642], [5.32, 8.418, 4.828], [3.328, 10.159, 8.772], [10.534, 9.842, 8.283], [1.053, 0.853, 3.846], [6.14, 3.498, 3.9], [5.28, 1.106, 5.564], [9.041, 5.116, 2.739], [10.584, 2.023, 6.478], [9.509, 1.497, 9.179], [9.149, 4.428, 5.602]]}}, "run_times": ["melt and quench on the learned potential PET-MAD-S 1.6 (with VASP's single points, to correct its pressure), 6 runs (95 to 100 atoms): 2,210 to 4,477 s each on 16 vCPUs (AMD EPYC, Intel Xeon).", "r²SCAN+rVV10 relaxation in VASP, 6 runs (95 to 100 atoms): 1,037 to 9,899 s each on 16 vCPUs (AMD EPYC, Intel Xeon).", "r²SCAN response to a field in VASP, 4 runs (95 to 100 atoms): 2,991 to 3,423 s each on 16 vCPUs (AMD EPYC).", "r²SCAN+rVV10 force constants in VASP, 4 runs (95 to 100 atoms): 1,398 to 2,316 s each on 16 vCPUs (AMD EPYC).", "r²SCAN+rVV10 elastic constants in VASP, 6 runs (95 to 100 atoms): 1,638 to 3,689 s each on 16 vCPUs (AMD EPYC, Intel Xeon).", "HSE06 levels in VASP, 4 runs (95 to 100 atoms): 172 to 433 s each on 16 vCPUs (AMD EPYC, Intel Xeon).", "r²SCAN optical spectrum in VASP, 4 runs (95 to 100 atoms): 1,035 to 2,886 s each on 16 vCPUs (AMD EPYC, Intel Xeon)."]}